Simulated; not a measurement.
{"formula": "Ag2Be2F7", "space_group": "C2/m", "property": "band gap", "method": {"name": "HSE06, without phonons or spin–orbit coupling", "program": "dft", "known_error": "We have no test on such magnets, and in our tests on 44 magnetic insulators of 3d metals HSE06 missed the measured gap by 0.7 eV on average."}, "notes": ["Whether the gap is direct is judged in the zone of the magnetic cell, which is twice as large as the crystal's primitive cell and folds its bands.", "The remaining notes are on the crystal's structure and ground state.", "r²SCAN can choose the wrong magnetic order, or give one to a crystal that really has none."], "structure": {"cell": {"a": 7.134, "b": 9.136, "c": 4.452, "beta": 104.9}, "sites": [["Ag", "4g", 0, 0.3008, 0], ["Be", "4i", 0.2007, 0, 0.4195], ["F", "2c", 0, 0, 0.5], ["F", "4i", 0.3636, 0, 0.731], ["F", "8j", 0.2206, 0.1399, 0.238]], "relaxed_in": "r²SCAN", "starting_structure": "a calculated one from the Alexandria database"}, "values": {"band_gap_eV": 0.73, "gap_type": "indirect, but nearly direct", "least_direct_gap_eV": 0.74, "sizes_of_the_largest_moments_within_atomic_spheres_μB": {"Ag": 0.34}}, "ground_state": {"method": "r²SCAN", "program": "dft", "energy_above_hull_meV_per_atom": 13, "band_gap_eV": 0.33, "magnetic_order": "antiferromagnetic"}, "run_times": {"this_property": ["HSE06 single point with band energies, 2 runs (22 atoms, 30 k-points, bands at 6 k-points, spin-polarised): 58 to 69 s each on 16 vCPUs (Intel Xeon).", "PBEsol+U single point, 2 runs (22 atoms, 12 k-points, spin-polarised): 12 to 15 s each on 4 vCPUs (Intel Xeon).", "PBEsol+U search for the lowest filling of the orbitals (22 atoms, 12 k-points, spin-polarised, light settings): 21 s on 4 vCPUs (Intel Xeon).", "Together these used 37 vCPU-minutes."]}}